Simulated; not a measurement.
{"title": "Diffusion of Rh through Ta, by vacancies", "series": ["Guests in Ta, on the host's site", "Rh in elemental metals, on the host's site"], "method": "Plane-wave PAW DFT in our DFT code, in a neutral periodic cell of the ideal crystal, of fixed size, at 0 K, with no zero-point energy or spin–orbit coupling. The learned potential PET-OMat-S 1.0 proposed starting structures, and gives none of the values. r²SCAN relaxed them with quicker settings: a 2×2×2 k-mesh, a smearing of 0.2 eV, coarser grids, larger cores for a host's late metals, and plane waves that fade out around 390 eV. r²SCAN's energies are single points at those structures, on a 5×5×5 mesh (interpolated from a coarser one) with that cutoff at 450 eV and a search for lower electronic and magnetic states, and are extrapolated from a smearing of 0.1 eV to none. PBEsol, RPBE and optB86b-vdW gave single points on the coarse mesh, with spin only where r²SCAN has moments and with those structures stretched to each one's own lattice, and take r²SCAN's correction for the mesh. Tantalum has 13 valence electrons.", "search": "The potential found 3 forms and tried 21 paths between them. r²SCAN then made 4 relaxations, screened the saddles that could matter by single points, and made 2 climbing-image elastic bands, from bent starts. No saddle's vibrations were calculated. The search allows one vacancy, within 5.2 Å of the guest, and at most one host atom on a wrong site, so it leaves out clusters of vacancies. This is diffusion through the perfect lattice, while in a real film grain boundaries are often much faster.", "definitions": "The migration barrier is the highest saddle of the lowest path found on which the guest can travel without end, over the defect's lowest form. The pair has to travel as a whole, so the vacancy must also get round the guest, or leave it and come back. A binding energy is positive where the two attract. The activation energies are the highest saddle over the lone guest on its site, with and without the cost of making the vacancy, and hold at low temperature while few guests are paired. But where a vacancy costs less than the binding energy, most guests on these sites are paired in equilibrium, so the one with equilibrium vacancies counts from the pair, and equals the migration barrier. Clusters aren't allowed for. A guest that prefers another sort of site has to pay that difference too. A removed host atom joins the host. A relaxation volume is by how much the defect would swell a free crystal, and directions are on the conventional cell's three axes.", "known_errors": "Against measurements, the main method's activation energies were 7% off on average (0.23 eV, and at worst 32% too low, for Pt in Pt) for self-diffusion in 9 metals, and 6% off on average (0.22 eV, and at worst 17% too high, for Al in Zr) for 14 solutes in Ni, W, Ti and Zr. Differences between guests in one host were off by 0.28 eV, which is 74% of their mean size, and 10 of the 11 over 0.3 eV had the right sign. That misses our mark for the differences. The barrier wasn't checked apart from the other terms. In tests, a final mesh 1.6 times as dense moved 9 barriers by 0.01 eV on average (0.4% of their size, and 0.03 eV at most), and 21 vacancies' formation energies by 0.03 eV on average (1.4% of their size, and 0.13 eV at most). Cells of twice the size moved 14 barriers by 0.09 eV on average (3.0% of their size, and 0.39 eV at most), and 12 vacancies' formation energies by 0.07 eV on average (2.3% of their size, and 0.29 eV at most). VASP in our DFT code's place moved 7 barriers by 0.01 eV on average (0.3% of their size, and 0.02 eV at most), and 4 vacancies' formation energies by 0.01 eV on average (0.3% of their size, and 0.02 eV at most). The search can miss a lower path or form. Of 53 routes that a test searched again, twice as hard and with other potentials, 4 ended with a saddle or a resting form over 0.1 eV lower, and 2 with one that much higher, by up to 23% of the barrier. Binding energies are less sure in proportion. The denser mesh moved 7 of them by 0.03 eV on average (9% of their size, and 0.06 eV at most), and the larger cells moved 10 by 0.04 eV (10%, and 0.14 eV at most).", "host": {"name": "Ta", "structure": "body-centred cubic", "space_group": "Im-3m (229)", "r²SCAN lattice constants, Å": [3.305, 3.305, 3.305], "r²SCAN bulk modulus, GPa": 201, "supercell": "108 sites, at least 14.02 Å from their images"}, "values": {"migration barrier, eV": {"r²SCAN": 1.82, "PBEsol": 1.73, "RPBE": 1.6, "optB86b-vdW": 1.66}, "vacancy's formation energy, eV": {"r²SCAN": 3.17, "PBEsol": 3.27, "RPBE": 2.95, "optB86b-vdW": 3.19}, "activation energy with equilibrium vacancies, eV": {"r²SCAN": 4.67, "PBEsol": 4.71, "RPBE": 4.26, "optB86b-vdW": 4.55}, "binding energy of the lowest pair, eV": {"r²SCAN": 0.31, "PBEsol": 0.3, "RPBE": 0.29, "optB86b-vdW": 0.29}, "activation energy at a fixed concentration of vacancies, eV": {"r²SCAN": 1.5, "PBEsol": 1.43, "RPBE": 1.31, "optB86b-vdW": 1.37}, "r²SCAN binding energy of a pair 4.67 Å apart, partly with the quicker settings, eV": -0.1, "the path's highest hop that moves the guest": {"in which": "the guest moves 3.01 Å", "its top over the lowest pair, eV": {"r²SCAN": 1.82, "PBEsol": 1.73, "RPBE": 1.6, "optB86b-vdW": 1.66}}, "directions": "That barrier is for travel in all three dimensions.", "agreement": "r²SCAN, PBEsol, RPBE and optB86b-vdW put the migration barrier from 1.60 to 1.82 eV, a spread of 12% of r²SCAN's value."}, "rates": {"about": "Each is log₁₀ of a rate in s⁻¹, as ν exp(−E/kT) with that functional's energy. ν is 2.6 THz, the frequency in a sine-shaped well of the limiting hop's r²SCAN height, length and mass. That leaves out the entropy and the number of equivalent hops, which can add two or more decades, and an error of 0.1 eV is 0.75 decades at 400 °C.", "one pair's passages over the highest saddle": {"100 °C": {"r²SCAN": -12.1, "PBEsol": -11.0, "RPBE": -9.2, "optB86b-vdW": -10.0}, "400 °C": {"r²SCAN": -1.2, "PBEsol": -0.6, "RPBE": 0.4, "optB86b-vdW": -0.0}, "800 °C": {"r²SCAN": 3.9, "PBEsol": 4.3, "RPBE": 4.9, "optB86b-vdW": 4.6}}, "one guest atom's, with equilibrium vacancies": {"100 °C": {"r²SCAN": -50.7, "PBEsol": -51.2, "RPBE": -45.1, "optB86b-vdW": -49.1}, "400 °C": {"r²SCAN": -22.6, "PBEsol": -22.8, "RPBE": -19.5, "optB86b-vdW": -21.7}, "800 °C": {"r²SCAN": -9.5, "PBEsol": -9.7, "RPBE": -7.6, "optB86b-vdW": -9.0}}}, "the lowest form, in r²SCAN": {"form": "The guest is on a site of Ta, 0.05 Å from its centre. Empty site: Ta (3.4 Å from the guest).", "guest's nearest atoms' distances, Å": {"Ta": [2.81, 2.81, 2.81, 2.82, 2.82, 2.82, 2.82, 2.82, 3.28, 3.29, 3.29, 3.29, 3.29]}, "guest's Bader charge, e": -1.59, "guest's Bader volume, Å³": 21.4, "guest's moment, μB": 0.0, "relaxation volume, Å³": -13.2, "atoms around the guest (x y z from it, Å)": "Ta -1.59 1.64 1.64; Ta -1.59 1.64 -1.64; Ta -1.59 -1.64 -1.64; Ta -1.59 -1.64 1.64; Ta 1.74 1.56 -1.56; Ta 1.74 1.56 1.56; Ta 1.74 -1.56 1.56; Ta 1.74 -1.56 -1.56; Ta -3.28 0.00 0.00; Ta 0.06 -3.29 0.00; Ta 0.06 3.29 0.00; Ta 0.06 0.00 -3.29; Ta 0.06 0.00 3.29"}, "the highest saddle, in r²SCAN": {"on a hop in which": "the guest moves 3.01 Å", "guest's nearest atoms' distances, Å": {"Ta": [2.72, 2.72, 2.72, 2.8, 2.81, 2.81, 3.23, 3.23, 3.24]}, "guest's Bader charge, e": -1.21, "guest's Bader volume, Å³": 22.2, "guest's moment, μB": 0.0, "relaxation volume, Å³": -11.2, "atoms around the guest (x y z from it, Å)": "Ta -2.30 1.03 -1.03; Ta 1.02 -2.31 -1.03; Ta 1.02 1.03 2.31; Ta 2.69 -0.54 0.54; Ta -0.54 -0.53 -2.71; Ta -0.54 2.71 0.53; Ta -2.17 1.01 2.17; Ta -2.17 -2.17 -1.01; Ta 1.01 -2.18 2.18"}, "path": {"about": "Energies here are r²SCAN's with the quicker settings, over form A, which is the lowest with the final ones. These hops can be repeated without end, and each round advances the guest by 2.34 Å along [0 1 -1] on average.", "forms": {"A": {"energy, eV": 0.0, "form": "The guest is on a site of Ta, 0.05 Å from its centre. Empty site: Ta (3.4 Å from the guest)."}, "B": {"energy, eV": 0.46, "form": "The guest is on a site of Ta, 0.08 Å from its centre. Empty site: Ta (2.9 Å from the guest)."}}, "hops": [{"from": "A", "to": "B", "in which": "an atom of Ta moves 2.58 Å", "top, eV": 1.02}, {"from": "B", "to": "B", "in which": "the guest moves 3.01 Å", "top, eV": 1.72}, {"from": "B", "to": "A", "in which": "an atom of Ta moves 2.58 Å", "top, eV": 1.02}]}, "run_times": ["r²SCAN relaxation of the perfect supercell, in our DFT code (108 atoms): 93 s on 16 vCPUs (AMD EPYC).", "r²SCAN single points at the full cutoff, on the fine mesh with a search for lower electronic states, and on the coarse mesh, in our DFT code, 2 runs (107 to 108 atoms): 744 to 745 s each on 16 vCPUs (AMD EPYC).", "single points in PBEsol, RPBE, optB86b-vdW, in our DFT code, 2 runs (107 to 108 atoms): 172 to 197 s each on 8 vCPUs (AMD EPYC).", "relaxations of a reference crystal or molecule in each functional, in our DFT code, 4 runs (1 atoms): 5 to 12 s each on 8 vCPUs (AMD EPYC).", "a search for forms and paths with the learned potential PET-OMat-S 1.0, which only proposes structures (107 atoms): 163 s on 8 vCPUs (Intel Xeon).", "a stretch of the search for the lowest path, which is many r²SCAN relaxations and elastic bands, in our DFT code (107 atoms): 64 s on one H100.", "r²SCAN single points at the full cutoff, on the fine mesh with a search for lower electronic states, and on the coarse mesh, in our DFT code, 3 runs (107 to 108 atoms): 41 to 48 s each on one H100.", "single points in PBEsol, RPBE, optB86b-vdW, in our DFT code, 2 runs (107 to 108 atoms): 12 to 18 s each on one H100.", "a search for single sites' forms with the learned potential PET-OMat-S 1.0, which only proposes structures, 2 runs (107 to 108 atoms): 34 to 107 s each on 4 vCPUs (AMD EPYC).", "r²SCAN relaxations of one site, in our DFT code, 2 runs (107 to 108 atoms): 90 to 335 s each on 8 vCPUs (AMD EPYC, AMD EPYC 9755)."]}